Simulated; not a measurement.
{"formula": "Ir2InSi2", "space_group": "I4/mmm", "property": "Mössbauer parameters", "of": {"nucleus": "193Ir"}, "method": {"name": "r²SCAN", "program": "dft", "known_error": "These runs use's own PAW data, which differ from the ground state's."}, "notes": ["Spin–orbit coupling is left out, which can move the gradients at and beside Ir and In. In our tests it moved some heavy elements' by next to nothing, and Bi's in Bi₂Se₃ by over half."], "structure": {"cell": {"a": 3.685, "c": 11.765}, "sites": [["Ir", "4e", 0, 0, 0.3775], ["In", "2a", 0, 0, 0], ["Si", "4d", 0, 0.5, 0.25]], "relaxed_in": "r²SCAN", "starting_structure": "a calculated one from the Alexandria database"}, "values": {"sites": {"Ir": {"isomer_shift_mm_per_s": 0.74, "quadrupole_splitting_mm_per_s": -3.81, "Vzz_1e21_V_per_m2": -24.7, "asymmetry": 0, "Vzz_axis": "along c"}}}, "ground_state": {"method": "r²SCAN", "program": "dft", "energy_above_hull_meV_per_atom": 40, "magnetic_order": "none"}, "notes_on_the_results": {"notes": ["The parameters are for atoms at rest. Velocities are for the γ ray of 73 keV. The splitting has the sign of eQVzz, for the ground level's tabulated quadrupole moment Q of +751 mb (Stone, IAEA, INDC(NDS)-0833, 2021).", "By Löwdin's projections in the DFT code, Ir's d orbitals hold 8.14 electrons, and dxy + dx²−y² − (dxz + dyz)/2 − dz² is +0.10, with z along the axis of Vzz. These counts move charge from anions to cations, so they compare only between sites with like neighbours, and to about 0.03 electron. A positive imbalance makes Vzz more positive, but uneven p orbitals, which aren't counted, often outweigh it.", "The isomer shift is against Ir metal, from the density at the nucleus by a straight line that is fitted to the measured shifts of 7 sites. So few sites make the known error itself unsure, and five of them are complex ions, which we calculated in salts of our own choice."]}, "run_times": {"this_property": ["r²SCAN single point with electric field gradients (5 atoms, 6,561 k-points): 59 s on 4 vCPUs (Intel Xeon).", "r²SCAN single point with electric field gradients on a coarser k-mesh as a check (5 atoms, 2,304 k-points): 19 s on 4 vCPUs (Intel Xeon).", "r²SCAN single point (5 atoms, 1,125 k-points): 11 s on 4 vCPUs (AMD EPYC).", "Together these used 5.9 vCPU-minutes."]}}